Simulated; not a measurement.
{"formula": "KBr", "space_group": "Fm-3m", "property": "the electronic and static permittivities, Born charges and optical vibrations at Γ", "method": {"name": "the dielectric response, starting from the crystal as relaxed in r²SCANh", "program": "our DFT code", "run_in": "r²SCANh", "as_run": ["Our DFT code calculated the response to a field and the vibrations at Γ by perturbation theory in r²SCANh, for the relaxed crystal."], "by_quantity": ["birefringence: r²SCANh, of the electrons alone, at long wavelengths; in size", "refractive index: r²SCANh, of the electrons alone, at long wavelengths"], "in_general": "Perturbation theory gives the electronic permittivity and, except in most magnets, the Born charges. Where it can't take the ground state's functional, another stands in. Harmonic vibrations give the ions' part. Against measurements, r²SCAN's electronic permittivity was typically 5% off (HSE06's 2%), at worst 31% high or 66% low, and the top frequency 3%. Across 120 crystals, r²SCAN's static permittivity was typically 4% off below 20, and 21% above. Our DFT code gives the electrons' response and force constants. A repeat uses VASP. Our own scripts take slopes where runs give only forces or Berry phases, impose symmetry and sum rules, find the modes, and apply Gonze and Lee's formulas."}, "notes": ["Our DFT code calculated the response to a field and the vibrations at Γ by perturbation theory in r²SCANh, for the relaxed crystal."], "structure": {"cell": {"a": 6.609}, "sites": [["K", "4a", 0, 0, 0], ["Br", "4b", 0.5, 0.5, 0.5]], "relaxed_in": "r²SCANh", "starting_structure": "a measured one from the Crystallography Open Database"}, "values": {"electronic_permittivity": 2.41, "static_permittivity": 4.8, "refractive_index": 1.553, "birefringence": 0, "lowest_optical_vibration_at_Γ_in_cm⁻¹": 116, "highest_vibration_at_Γ_without_the_longitudinal_shift_in_cm⁻¹": 116, "highest_vibration_at_Γ_with_the_longitudinal_shift_in_cm⁻¹": 163}, "notes_on_the_results": {"notes": ["Electronic permittivity ε∞, with the ions held: 2.41. Well below the gap and above the vibrations, the mean gives a refractive index of 1.553.", "Born charges in e, as means over directions: K +1.11, Br −1.11.", "Static permittivity, with the ions free and the cell held: 4.79. The ions' part comes from the vibration at 116 cm⁻¹, whose kinetic energy is 67% K and 33% Br.", "Optical vibrations at Γ, without the longitudinal shift, in cm⁻¹: 116* (×3). Those marked * are infrared-active. With the field that a long polar wave brings, the highest frequency in any direction is 163 cm⁻¹."]}, "run_times": {"this_calculation": ["Our DFT code, r²SCANh DFPT Γ-point phonons with their ground state (2 atoms, 5×5×5 k-mesh): 30 s on 16 vCPUs (Intel Xeon).", "Our DFT code, r²SCANh single point (2 atoms, 3×3×3 k-mesh): 2 s on 16 vCPUs (Intel Xeon).", "Our DFT code, r²SCANh DFPT permittivity and Born charges with their ground state, 2 runs (2 atoms): 4 s (3×3×3 k-mesh) and 40 s (5×5×5 k-mesh) on 16 vCPUs (Intel Xeon).", "Together these used 20 vCPU-minutes."]}}